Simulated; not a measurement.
{"formula": "YBi2NiO6", "space_group": "R3", "property": "infrared spectrum", "method": {"name": "r²SCAN+U (U = 2.4 eV on Ni), from the harmonic vibrations at Γ and the Born charges, with those charges from Berry phases, and with the electronic permittivity in HSE06", "program": "dft", "known_error": "In our tests of r²SCAN on 200 measured infrared and Raman lines of 41 crystals, half of the frequencies were within 1.6% and nine in ten within 7%, soft ones worst, but no intensity was compared with a measurement; none of those tests was on a magnet."}, "notes": ["In our tests HSE06's electronic permittivity was 5% below the measured one in MnO, and 7 to 25% below PBEsol+U's in four oxides.", "By symmetry, the optical modes are 9A + 9E, seen in both Raman and infrared spectra.", "Only a few kinds of bond are examined in naming a mode's motion, so it may also stretch others.", "The lines are at their harmonic, transverse frequencies. Stability away from Γ wasn't calculated. Intensities are areas, averaged over directions and for a mole of the formula as it's written. A relative one has the largest as 100. Brackets give the direction of the field that is absorbed. Only the main shares of the kinetic energy are given.", "r²SCAN can greatly overstate the polar distortion of a salt of Pb or Bi, and the frequencies and the static permittivity may then be well off.", "The values leave out spin–orbit coupling.", "The remaining notes are on the crystal's structure and ground state.", "In our tests on oxides of divalent Mn or Ni, the gap in r²SCAN with a U was mostly too narrow, by up to 1.8 eV.", "r²SCAN+U can choose the wrong magnetic order, or give one to a crystal that really has none."], "caution": "The crystal's structure or ground state is in some doubt; see the notes after the results.", "values": {"infrared_active_lines": 18, "strongest_line_cm-1": 256, "its_intensity_km_per_mol": 2915, "total_intensity_km_per_mol": 9710, "highest_polar_longitudinal_frequency_cm-1": 565, "lines": [{"frequency_cm-1": 89, "symmetry": "E (⊥ c)", "relative_intensity": 29, "raman_active": true, "kinetic_energy": "Bi 77%"}, {"frequency_cm-1": 109, "symmetry": "A (∥ c)", "relative_intensity": 1, "raman_active": true, "kinetic_energy": "Bi 82%"}, {"frequency_cm-1": 153, "symmetry": "A (∥ c)", "relative_intensity": 16, "raman_active": true, "kinetic_energy": "Ni 37%, Bi 35%, O 21%"}, {"frequency_cm-1": 158, "symmetry": "E (⊥ c)", "relative_intensity": 13, "raman_active": true, "kinetic_energy": "Bi 40%, Y 38%"}, {"frequency_cm-1": 210, "symmetry": "E (⊥ c)", "relative_intensity": 24, "raman_active": true, "kinetic_energy": "O 35%, Y 33%, Ni 19%"}, {"frequency_cm-1": 224, "symmetry": "A (∥ c)", "relative_intensity": 26, "raman_active": true, "kinetic_energy": "Y 57%, O 28%"}, {"frequency_cm-1": 228, "symmetry": "E (⊥ c)", "relative_intensity": 10, "raman_active": true, "kinetic_energy": "O 57%, Ni 35%"}, {"frequency_cm-1": 229, "symmetry": "A (∥ c)", "relative_intensity": 15, "raman_active": true, "kinetic_energy": "O 59%, Ni 33%"}, {"frequency_cm-1": 256, "symmetry": "E (⊥ c)", "relative_intensity": 100, "raman_active": true, "kinetic_energy": "O 79%, Ni 17%"}, {"frequency_cm-1": 284, "symmetry": "A (∥ c)", "relative_intensity": 1, "raman_active": true, "kinetic_energy": "O 96%"}, {"frequency_cm-1": 297, "symmetry": "E (⊥ c)", "relative_intensity": 3, "raman_active": true, "kinetic_energy": "O 99%"}, {"frequency_cm-1": 305, "symmetry": "A (∥ c)", "relative_intensity": 47, "raman_active": true, "kinetic_energy": "O 83%"}, {"frequency_cm-1": 371, "symmetry": "E (⊥ c)", "relative_intensity": 16, "raman_active": true, "kinetic_energy": "O 97%"}, {"frequency_cm-1": 388, "symmetry": "E (⊥ c)", "relative_intensity": 2, "raman_active": true, "kinetic_energy": "O 99%"}, {"frequency_cm-1": 415, "symmetry": "A (∥ c)", "relative_intensity": 8, "raman_active": true, "kinetic_energy": "O 96%", "motion": "stretches Y–O and Ni–O"}, {"frequency_cm-1": 460, "symmetry": "E (⊥ c)", "relative_intensity": 21, "raman_active": true, "kinetic_energy": "O 95%", "motion": "stretches Y–O"}, {"frequency_cm-1": 475, "symmetry": "A (∥ c)", "relative_intensity": 0, "raman_active": true, "kinetic_energy": "O 100%"}, {"frequency_cm-1": 562, "symmetry": "A (∥ c)", "relative_intensity": 0, "raman_active": true, "kinetic_energy": "O 100%", "motion": "stretches Y–O and Ni–O"}]}, "structure": {"cell": {"a": 5.719, "c": 14.776}, "sites": [["Y", "3a", 0, 0, 0], ["Bi", "3a", 0, 0, 0.2144], ["Bi", "3a", 0, 0, 0.7256], ["Ni", "3a", 0, 0, 0.5113], ["O", "9b", 0.0155, 0.726, 0.6058], ["O", "9b", 0.0207, 0.4038, 0.778]], "relaxed_in": "r²SCAN+U (U = 2.4 eV on Ni)", "starting_structure": "a calculated one from the Alexandria database"}, "ground_state": {"method": "r²SCAN+U", "program": "dft", "energy_above_hull_meV_per_atom": 143, "magnetic_order": "antiferromagnetic", "kind_of_order_is_decided_in_this_method": false}, "notes_on_the_results": {"notes": ["The Born charges, as means over directions and each element's atoms, are 3.90 for Y, 4.86 for Bi, 1.91 for Ni and −2.59 for O. A line's dipole needn't follow from the mean Born charges, since their principal values run from −3.78 to −1.41 for O.", "The remaining notes are on the crystal's structure and ground state.", "The magnetic order is undecided, since the lowest states are too close to rank with confidence.", "The gap depends on the order: in r²SCAN+U and on the same k-points, another state, with a net moment of 3.0 μB per formula unit, has a gap that is 0.06 eV narrower."]}, "run_times": {"this_property": ["r²SCAN+U finite-difference Γ-point phonons with their ground state (20 atoms, 196 k-points, spin-polarised): 44 min on 16 vCPUs (Intel Xeon).", "r²SCAN+U single point with Berry-phase polarisation, 21 runs (20 atoms, 7×7×7 k-mesh, spin-polarised): 85 s to 3.7 min each on 16 vCPUs (Intel Xeon), summing to 55 min.", "HSE06 single point (20 atoms, 32 k-points, spin-polarised): 4.6 min on 16 vCPUs (Intel Xeon).", "HSE06 DFPT permittivity and Born charges with their ground state (20 atoms, 32 k-points, further k-points of its own for the field's response, spin-polarised): 9.4 min on 32 vCPUs (Intel Xeon).", "Together these used 33 vCPU-hours."]}}